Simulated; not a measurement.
{"formula": "Zr2NbTe4", "space_group": "C2/m", "property": "Bader charges", "method": {"name": "r²SCAN+rVV10, with Bader's analysis of the density", "program": "our DFT code", "known_error": "In our tests on over 100 crystals, our DFT code's and VASP's mean charges of an element differed by 0.01 e in the median, and by about 0.3 e at most, in perchlorates, where our DFT code's match a calculation with all the electrons."}, "notes": ["A Bader charge is not an oxidation state: in a salt it's usually smaller, and in an alloy it also counts how the atoms share the space.", "Our own script averages the atoms' charges, and gives any maximum of the density on a bond between two like atoms of a non-metal or metalloid to those atoms.", "Electrons between the atoms, as in an electride, count as an atom's unless the density has a maximum there.", "The values leave out spin–orbit coupling.", "The remaining notes are on the crystal's structure and ground state.", "r²SCAN+rVV10 can give a metal moments that are too large, or that the real one lacks, and can choose the wrong order."], "caution": "The crystal's structure or ground state is in some doubt; see the notes after the results.", "values": {"mean_charges_e": {"Zr": 1.53, "Nb": 1.04, "Te": -1.03}, "mean_basin_volumes_Å3": {"Zr": 15.9, "Nb": 17.3, "Te": 34.3}}, "structure": {"cell": {"a": 15.111, "b": 3.878, "c": 7.141, "beta": 117.14}, "sites": [["Zr", "4i", 0.2511, 0, 0.2907], ["Nb", "2a", 0, 0, 0], ["Te", "4i", 0.1055, 0, 0.4437], ["Te", "4i", 0.3697, 0, 0.0423]], "relaxed_in": "r²SCAN+rVV10", "starting_structure": "a calculated one from the Alexandria database"}, "ground_state": {"method": "r²SCAN+rVV10", "program": "our DFT code", "energy_above_hull_meV_per_atom": 58, "magnetic_order": "antiferromagnetic"}, "notes_on_the_results": {"notes": ["The remaining notes are on the crystal's structure and ground state.", "In its magnetic order, a distortion shifts atoms by up to 0.01 Å, which is averaged out in the structure that is given."]}, "run_times": {"this_property": ["Our DFT code, r²SCAN+rVV10 single point with Bader charges (14 atoms, 320 k-points, spin-polarised): 4.2 min on 16 vCPUs (Intel Xeon)."]}}